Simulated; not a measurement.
{"formula": "FeRu3Ga2", "space_group": "P4/mmm", "property": "magnetocrystalline anisotropy and orbital moments", "method": {"name": "r²SCAN with spin–orbit coupling, in the projected form, by second variation, summed by tetrahedra", "program": "dft", "known_error": "On 20 ferromagnetic metals in our tests, given their measured structures and orders, it had the measured easy direction for 16 and the anisotropy constant within a factor of two for 10, but another order can reverse its sign. r²SCAN has no unique form for spins that can tilt. On 60 random magnets with small cells, in the DFT code but with smearing, older PAW data and coarser k-meshes, the spin–orbit part in its multicollinear form, which we trust less, differed from the projected form's by a median of 21%, and had the other sign for 6. In the projected form, second variation came within 10% of self-consistent runs for 56 of the 58 of those that had both."}, "notes": ["In the calculated order, spins are opposed in half of the Fe–Fe pairs at 2.98 Å and in half at 4.22 Å. The real crystal's pattern can be another.", "The anisotropy is for 0 K, and includes the dipolar energy. We haven't tested the orbital moments against measurements.", "An element's sites are numbered as they come in the structure.", "The remaining notes are on the crystal's structure and ground state.", "r²SCAN puts the magnetic metals Cr, Fe and Co too low in energy beside many of their compounds, so one that has been made can seem unstable, most of all where that element is among its competing phases.", "r²SCAN can give a metal moments that are too large, or that the real one lacks, and can choose the wrong order."], "structure": {"cell": {"a": 2.985, "c": 8.945}, "sites": [["Fe", "1a", 0, 0, 0], ["Ru", "1d", 0.5, 0.5, 0.5], ["Ru", "2h", 0.5, 0.5, 0.163], ["Ga", "2g", 0, 0, 0.3333]], "relaxed_in": "r²SCAN", "starting_structure": "a calculated one from the Alexandria database"}, "values": {"anisotropy_constant_MJ_per_m3": 0.29, "anisotropy_energy_meV_per_magnetic_atom": 0.14, "easy_axis": "[1 −1 0]", "hard_axis": "[110]", "direction_is_clear_of_the_k_point_error": true, "orbital_moments_μB": {"spins along [1 −1 0]": {"Fe": 0.054, "Ru1": 0.005, "Ru2": -0.001}, "spins along c": {"Fe": 0.056, "Ru1": 0.003, "Ru2": 0.004}}}, "ground_state": {"method": "r²SCAN", "program": "dft", "energy_above_hull_meV_per_atom": 34, "magnetic_order": "antiferromagnetic"}, "notes_on_the_results": {"notes": ["Spin–orbit coupling is added to the collinear state by second variation. In r²SCAN the spin moments within atomic spheres are Fe ±3.08, Ru1 ±0.04, Ru2 ±0.18 μB.", "The easiest direction is [1 −1 0]. Spins along c cost 0.145 meV per magnetic atom more, and along [110], the hardest, 0.458. The barrier between the first two is K = 0.291 MJ/m³, to within about 0.050 from the k-points and how they are summed. The order has less symmetry than the crystal, and this is for the domain whose spins are reversed by the shortest step along [1 −1 0] and kept by that along [110].", "In meV per magnetic atom, the energy along c less that along [1 −1 0] is made of +0.229 from spin–orbit coupling in second variation with smearing, −0.050 from removing the smearing and −0.034 from the dipolar fields between the atoms (without a sample's shape). Half the change in each element's spin–orbit energy is Fe −0.103, Ru +0.317, Ga +0.011. That splits what two elements cause together equally between them, and would add up to the first part if second order were exact.", "Orbital moments are means over a site's atoms, projected on orthogonalised (Löwdin) atomic orbitals, in second variation, and positive where parallel to the atom's spin.", "The dipolar part is summed over the spin density of the run without spin–orbit coupling. It leaves out each atom's field on itself, taking an atom to be all the points that lie nearest to it.", "In its projected form, r²SCAN sees the spin density only along the direction that is being tested, so a tilt of the spins away from that direction has no exchange field.", "The finest k-mesh has 4,374 points. The directions' energies are summed on it by tetrahedra, which have no smearing but converge more slowly with the k-mesh. The density, the spin and orbital moments and the elements' shares have a Gaussian smearing of 0.1 eV. The PAW data and the cutoff, of 561 eV, are the defaults of the DFT code."]}, "run_times": {"this_property": ["r²SCAN single point (24 atoms, 162 k-points, spin-polarised): 55 s on 16 vCPUs (Intel Xeon).", "NumPy and SciPy, dipolar sum over the spin density: 10 s on 16 vCPUs (Intel Xeon).", "r²SCAN single point with force-theorem magnetic anisotropy, continued from the converged state, 2 runs (24 atoms, 162 k-points, spin-polarised): 15 min (4,374-point k-mesh for the non-self-consistent bands) and 16 min (1,296-point k-mesh for the non-self-consistent bands) on 16 vCPUs (Intel Xeon).", "Together these used 8.5 vCPU-hours."]}}